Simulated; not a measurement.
{"formula": "ZnS", "space_group": "R3m", "property": "spin–orbit splittings at the band edges", "method": {"name": "r²SCAN with spin–orbit coupling", "program": "dft", "known_error": "In our tests on 11 semiconductors with no atom heavier than tellurium, r²SCAN's split-off energies were typically 5% under the measured ones (in Carrier and Wei, arXiv:cond-mat/0403409), while its gaps are usually too narrow, and its spin splittings have had only one test against measurement (Sakano et al., arXiv:1205.3005)."}, "notes": ["The bands, and so the gap, were made self-consistent with spin–orbit coupling, with no atom moved.", "The remaining notes are on the crystal's structure and ground state.", "A crystal with this formula and space group has been made, but this one began from another, predicted structure, and needn't have the same arrangement of atoms.", "The gap in r²SCAN is typically 20 to 30% too narrow, by our tests."], "structure": {"cell": {"a": 3.809, "c": 46.738}, "sites": [["Zn", "3a", 0, 0, 0], ["Zn", "3a", 0, 0, 0.1334], ["Zn", "3a", 0, 0, 0.2668], ["Zn", "3a", 0, 0, 0.5334], ["Zn", "3a", 0, 0, 0.7334], ["S", "3a", 0, 0, 0.0499], ["S", "3a", 0, 0, 0.1833], ["S", "3a", 0, 0, 0.3167], ["S", "3a", 0, 0, 0.5834], ["S", "3a", 0, 0, 0.7834]], "relaxed_in": "r²SCAN", "starting_structure": "a calculated one from the Materials Project"}, "values": {"r²SCAN_gap_without_the_coupling_eV": 2.73, "r²SCAN_gap_with_the_coupling_eV": 2.71, "valence_top_at": "Γ", "conduction_bottom_at": "Γ", "valence_split_off_energy_eV": 0.055, "valence_spin_splitting_meV": 0, "valence_spin_splitting_coefficient_α_eV_Å": "under 0.05", "conduction_spin_splitting_meV": 0, "conduction_spin_splitting_coefficient_α_eV_Å": "under 0.05"}, "measured": ["Measured on ZnS (phase not stated): band gap 3.8 eV (298 K).", "Measured on ZnS (phase not stated): band gap 3.54 eV (300 K, direct).", "Measured on ZnS (phase not stated): band gap 3.68 eV (bulk, approximate value)."], "ground_state": {"method": "r²SCAN", "program": "dft", "energy_above_hull_meV_per_atom": 0, "magnetic_order": "none"}, "notes_on_the_results": {"notes": ["Without the coupling, the valence edge at Γ has three levels within 35 meV. With it, the second pair of levels there lies 17 meV lower than the first, and the third 72 meV lower. That fits one threefold level which the crystal field has split, with a split-off energy of 55 meV, though the levels' orbitals weren't examined.", "Without the coupling, the conduction edge isn't a threefold level that lies clear of the other bands, so it gets no split-off energy.", "Spins at the valence edge: the band's two branches lie within 1 meV of each other. Near Γ they have no splitting that is linear in k, or one with a coefficient under 0.05 eV Å. The fit gives about 0.005, which is too small to be resolved here.", "Spins at the conduction edge: the band's two branches lie within 1 meV of each other. Near Γ they have no splitting that is linear in k, or one with a coefficient under 0.05 eV Å."]}, "run_times": {"this_property": ["r²SCAN+SOC single point with band energies (10 atoms, 64 k-points, with a search for the band edges over many further k-points): 20 s on 16 vCPUs (Intel Xeon)."]}}